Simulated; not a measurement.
{"formula": "BaCaMgAsP", "space_group": "Cmc2_1", "property": "point defect", "of": {"defect": "Al on Mg's site"}, "method": {"name": "HSE06 supercell at one k-point, with the atoms held where r²SCAN+rVV10 left them after a search in PBEsol, and corrected for its size", "program": "VASP 6.6.1, with our DFT code for the band gap and the permittivities, and pydefect 0.10.1 for the correction"}, "notes": ["Charges from +1 to −1 were calculated, in a supercell of 50 atoms whose images lie 11.3 Å apart. There, at one mean-value k-point, away from Γ, VASP relaxed ten defect structures with PBEsol, and then, with r²SCAN+rVV10, the best at each charge that the defect held. A relaxation stops, often at its first step in the second functional, once it is predicted to gain under 4 meV more in the first or 8 meV in the second, and that gain is counted. One that runs out of steps may have up to 50 meV left. The size correction (after Kumagai and Oba) uses a static permittivity of 14.7 to 17.4 by axis.", "Only the nearest neighbours are listed, so longer bonds may be left out.", "A shallow level's depth isn't the hybrid's own, since the model takes its mass and permittivity from the study in r²SCAN."], "caution": "Some of these results are doubtful; see the notes after them.", "structure": {"cell": {"a": 4.394, "b": 17.381, "c": 7.118}, "sites": [["Ba", "4a", 0, 0.2018, 0], ["Ca", "4a", 0, 0.0287, 0.309], ["Mg", "4a", 0, 0.4066, 0.1412], ["As", "4a", 0, 0.4443, 0.5171], ["P", "4a", 0, 0.1613, 0.5511]], "relaxed_in": "r²SCAN+rVV10", "starting_structure": "a calculated one from the Open Quantum Materials Database"}, "values": {"host_band_gap_eV": 1.31, "stable_charges": [1, 0], "further_charges_may_be_stable": true, "transition_levels": [{"charges": "+1/0", "above_valence_band_eV": 1.29, "below_conduction_band_eV": 0.02, "kind": "shallow donor"}]}, "ground_state": {"method": "r²SCAN+rVV10", "program": "our DFT code", "energy_above_hull_meV_per_atom": 4, "magnetic_order": "none"}, "notes_on_the_results": {"notes": ["VASP then ran HSE06 on two of the defect's structures and on the perfect cell, with the atoms held. Those are the states that were stable in r²SCAN or might become so, and the hybrid hasn't tested any other charge. The valence-band top is the perfect cell's highest level, moved by r²SCAN's step from its k-point to the true top, and the gap of 1.3 eV is HSE06's by our DFT code.", "As the Fermi level rises through the gap, the defect's charge goes from +1 to 0. (+1/0) is shallow: no deeper state of its electron was found, and a hydrogen-like model with a calculated band mass of 0.36 free-electron masses binds it by roughly 0.019 eV. No negative state was found to be stable in the gap.", "Counting from the valence-band top, the study from r²SCAN+rVV10's energies, in the same gap, has (+1/0) shallow, about 0.019 eV from the conduction-band bottom by a hydrogen-like model.", "At a charge of +1, it has 2 P at 2.43 Å and 2 As at 2.60 Å, where Mg had 2 P at 2.57 Å and 2 As at 2.75 Å.", "In HSE06 some of the charge is in a band at a charge of 0, so that state is left out.", "At a charge of −1 the extra electrons spread widely from each of the search's usual starting structures that settled in PBEsol, whose conduction band lies too low. So four distorted starting structures were relaxed again at a k-point where that band lies 0.25 eV higher. None gave a settled structure with those electrons localised in the gap. A DX centre isn't ruled out.", "These further numbers aren't settled. A state at a charge of 0 isn't counted, since some of the charge is in a band. If it is counted, then by HSE06's own states, at +1 and 0, (+1/0) lies 0.21 eV inside the conduction band. The energy of so spread an electron depends on the cell. At its one k-point, the perfect crystal's lowest empty level lies 0.46 eV above the conduction-band bottom, and the electron gains up to 0.10 eV by exchange with itself.", "The remaining notes are on the crystal's structure and ground state.", "At its size, the gap in r²SCAN+rVV10 is typically 20 to 40% too narrow, by our tests, and can be under half the real one."], "on_the_method": {"known_error": "Twenty donors' levels were 0.13 eV from measured ones on average, but the eight deeper than 0.1 eV were 0.3 off and the worst 1.2."}}, "run_times": {"this_property": ["Our DFT code, r²SCAN single point, 2 runs (10 atoms): 15 s (40 k-points) and 27 s (162 k-points) on 4 vCPUs (AMD EPYC).", "Our DFT code, r²SCAN single point with band energies, 2 runs (10 atoms, 40 k-points): 12 s (bands at 8 k-points) and 29 s (bands at 63 k-points) on 4 vCPUs (AMD EPYC).", "Our DFT code, HSE06 single point with band energies (10 atoms, 48 k-points, bands at 2 k-points): 2.2 min on 16 vCPUs (Intel Xeon).", "Our DFT code, r²SCAN single point with band energies (10 atoms, 80 k-points, bands at 4 k-points): 15 s on 4 vCPUs (Intel Xeon).", "Our DFT code, r²SCAN DFPT Γ-point phonons, permittivity and Born charges with their ground state (10 atoms, 120 k-points, further k-points of its own for the field's response): 2.9 min on 16 vCPUs (Intel Xeon).", "pydefect, finite-size charge corrections, 10 runs: 2 to 3 s each on 4 vCPUs, summing to 23 s.", "Its runs, timed or not, include those on the perfect crystal, and the semilocal search for the defect's structures."]}}